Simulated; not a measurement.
{"material": "TiAl(101) on BaF₂(110) (fluorite structure)", "family": "metal films on oxides and halides", "design": {"metal": "TiAl(101)", "substrate": "BaF2(110)"}, "interface": "TiAl(101) on BaF₂(110) (fluorite structure)", "metal_structure": "L1₀", "model": "A clean film on a clean face, at 0 K. It is strained to a common cell with at least six of its atoms to a layer, and never to a smaller one or a multiple of that, even where the two lattices match, so it usually meets the face at many different sites. The work of adhesion is the work to part them, or twice the metal's surface energy if that is less. The contact angle follows from it by the Young–Dupré equation.", "method": "r²SCAN+rVV10 with PAW at 450 eV, in the DFT code. The learned potential PET-MAD searched for the face's reconstruction and the film's placing, and DFT relaxed the lowest that it found, with the ceramic's lower half held and the film's outer layers rigid. There is no dipole correction. Each material's crystal and surface energy, and an insulator's band edges, were calculated once beforehand, and aren't among this design's timed runs.", "check_against_measurements": {"summary": "The work of adhesion was compared with published wetting, mostly read at second hand (Harding 1970, Ogino 1973, Li 1992, Gladkikh 2015, and others). Nearly all is of liquid drops, whose works were divided by 0.78, the median ratio of the liquids' measured tensions to the calculated surface energies. On 46 pairs, changes were 0.73 J/m² off, against 0.84 for predicting none, but changes of substrate alone were no better than predicting none, and Fe, Co and Ni on silica came out about 1 J/m² too low. So the least change is supported only for a change of metal. A single contact angle, fitted to all pairs, does better, at 0.60. Pairs that reacted in the laboratory were left out, though some are allowed here, such as Ti on MgO. The angle was not scored, and the height and the barrier are unchecked. Three pairs that were found later, on Y₂O₃ and BaTiO₃, were missed by 0.4 to 0.6 J/m², and leave those figures nearly as they are. Only 16 of the listed crystals were compared, so the rest are unchecked, as are films of Sb, Bi and compounds.", "properties": {"work of adhesion": {"bar": "missed, with an error in a change of 0.73 J/m² where at most 0.45 was allowed, and 73% of signs right where 80% were needed", "least_change_taken_as_resolved": "0.8 J/m²"}}, "failed": {"a work of adhesion's change between two substrates": "an error in a change of 0.68 J/m², against a bar of 0.45 and 0.60 for predicting no change"}}, "warnings": ["The film is perfectly ordered, and none of its elements is let gather at a face. Its contact angle is only formal."], "work_of_adhesion_J_per_m2": 0.66, "work_to_part_J_per_m2": 0.66, "work_to_part_before_sides_relax_J_per_m2": 1.62, "work_to_part_by_PET_MAD_J_per_m2": 0.55, "given_back_as_sides_relax_J_per_m2": {"film": 0.35, "ceramic": 0.61}, "contact_angle_degrees": 133, "metal_surface_energy_J_per_m2": 2.05, "ceramic_surface_energy_mean_of_both_faces_J_per_m2": 0.6, "first_layer_above_highest_ceramic_atom_angstrom": 2.11, "first_layer_to_nearest_ceramic_atom": {"Al–F": {"least_angstrom": 3.27, "mean_angstrom": 3.51, "film_atoms": 8, "film_atoms_near_the_least": 5, "near_means_within_angstrom": 0.35}, "Al–Ba": {"least_angstrom": 3.33, "mean_angstrom": 3.76, "film_atoms": 8, "film_atoms_near_the_least": 3, "near_means_within_angstrom": 0.35}, "Ti–F": {"least_angstrom": 1.95, "mean_angstrom": 2.64, "film_atoms": 8, "film_atoms_near_the_least": 5, "near_means_within_angstrom": 0.35}, "Ti–Ba": {"least_angstrom": 3.34, "mean_angstrom": 3.74, "film_atoms": 8, "film_atoms_near_the_least": 4, "near_means_within_angstrom": 0.35}}, "in_the_top_angstrom_of_a_cell_of_the_bare_face": "2 F and 1 Ba", "area_angstrom2": 107.4, "film_principal_strains": [0.0169, -0.0464], "angle_as_laid_between_film_shortest_in_plane_bond_and_face_shortest_repeat_degrees": 15.8, "k_mesh": [4, 2, 1], "electron_barrier_with_HSE06_edges_eV": 2.3, "ceramic_HSE06_gap_on_its_mesh_eV": 8.87, "barrier_range_over_the_middle_atoms_eV": 0.95, "barrier_definition": "The bulk's HSE06 conduction edge, lined up on the electrostatic potential at the slab's middle atoms, less the slab's r²SCAN+rVV10 Fermi level. The range is the span of those atoms' line-ups. That span is between single sites of a thin, relaxed slab, and isn't the mean's error. In 173 test designs the innermost atoms alone moved the mean by at most about 0.25 eV.", "bulk_HSE06_and_r2SCAN_edges_seconds_on_16_CPUs": 5, "crystals": ["TiAl is indexed in P4/mmm, with a = 2.806 Å, c = 4.057 Å, as DFT relaxed it. It started from the Materials Project's entry mp-1953, which PET-MAD relaxed first."], "structure_relaxed_by_PET_MAD": {"cell_angstrom": [[4.357, 6.162, 0.0], [-13.071, 6.162, 0.0], [0.0, 0.0, 27.614]], "elements": ["F", "F", "F", "F", "Ba", "Ba", "Ba", "Ba", "F", "F", "F", "F", "F", "F", "F", "F", "Ba", "Ba", "Ba", "Ba", "F", "F", "F", "F", "F", "F", "F", "F", "Ba", "Ba", "Ba", "Ba", "F", "F", "F", "F", "F", "F", "F", "F", "Ba", "Ba", "Ba", "Ba", "F", "F", "F", "F", "Ti", "Ti", "Ti", "Ti", "Ti", "Ti", "Ti", "Ti", "Al", "Al", "Al", "Al", "Al", "Al", "Al", "Al", "Ti", "Ti", "Ti", "Ti", "Ti", "Ti", "Ti", "Ti", "Al", "Al", "Al", "Al", "Al", "Al", "Al", "Al", "Ti", "Ti", "Ti", "Ti", "Ti", "Ti", "Ti", "Ti", "Al", "Al", "Al", "Al", "Al", "Al", "Al", "Al", "Ti", "Ti", "Ti", "Ti", "Ti", "Ti", "Ti", "Ti", "Al", "Al", "Al", "Al", "Al", "Al", "Al", "Al"], "positions_angstrom": [[-6.535, 7.587, 5.513], [-2.178, 7.587, 5.513], [-10.891, 7.587, 5.513], [-2.178, 1.425, 5.513], [-8.714, 6.162, 5.547], [-4.357, 6.162, 5.547], [4.356, 6.162, 5.547], [-0.001, 6.162, 5.547], [-6.533, 10.894, 5.5], [-6.533, 4.732, 5.5], [2.181, 4.732, 5.5], [-2.176, 4.732, 5.5], [-8.714, 10.783, 7.596], [-8.714, 4.621, 7.596], [-0.0, 4.621, 7.596], [-4.357, 4.621, 7.596], [-6.535, 9.242, 7.596], [-6.535, 3.081, 7.596], [2.178, 3.081, 7.596], [-2.178, 3.081, 7.596], [-8.714, 7.702, 7.596], [-4.357, 7.702, 7.596], [-0.0, 1.54, 7.596], [-0.0, 7.702, 7.596], [-6.552, 7.77, 9.954], [-2.33, 7.635, 9.828], [-10.662, 7.655, 9.865], [-2.258, 1.448, 9.707], [-8.621, 6.083, 9.764], [-4.417, 6.18, 9.708], [-0.015, 0.139, 9.751], [-0.025, 6.089, 9.775], [-6.651, 10.918, 9.736], [-6.368, 4.556, 9.933], [2.272, 4.619, 9.903], [-2.29, 4.613, 9.956], [-9.048, 11.426, 12.687], [-8.772, 4.074, 11.341], [1.011, 5.01, 12.91], [-4.417, 3.905, 13.025], [-6.73, 9.608, 11.94], [-2.302, 9.036, 12.07], [2.337, 3.012, 11.968], [-2.286, 2.854, 11.914], [-8.331, 7.579, 12.715], [-5.153, 7.891, 12.946], [0.07, 2.392, 11.156], [-0.105, 7.792, 11.589], [-6.515, 12.667, 15.25], [-9.173, 11.81, 14.652], [-3.838, 13.52, 14.696], [-13.011, 15.849, 14.955], [-11.956, 11.186, 14.828], [-15.72, 15.042, 15.449], [-10.283, 16.565, 15.352], [-18.413, 14.192, 14.891], [-17.625, 16.932, 15.113], [-7.261, 9.954, 15.269], [-14.996, 17.722, 15.198], [-11.08, 13.849, 15.183], [-5.706, 15.357, 15.286], [-13.831, 13.135, 15.144], [-8.39, 14.584, 15.107], [-12.108, 18.519, 15.171], [-18.744, 15.784, 17.481], [-4.066, 14.96, 17.489], [-16.023, 16.515, 17.575], [-12.214, 12.654, 17.471], [-6.78, 14.184, 17.54], [-10.586, 18.093, 17.528], [-9.486, 13.447, 17.432], [-13.313, 17.295, 17.451], [-4.838, 12.3, 17.412], [-7.634, 11.502, 17.444], [-15.225, 19.25, 17.395], [-11.415, 15.359, 17.481], [-10.305, 10.77, 17.396], [-14.069, 14.617, 17.501], [-8.639, 16.151, 17.452], [-16.912, 13.822, 17.487], [-6.02, 11.169, 19.806], [-8.743, 10.399, 19.806], [-16.367, 18.101, 19.806], [-12.555, 14.25, 19.806], [-7.109, 15.79, 19.806], [-15.278, 13.48, 19.806], [-9.832, 15.02, 19.806], [-13.644, 18.871, 19.806], [-5.203, 13.865, 19.806], [-7.926, 13.094, 19.806], [-15.55, 20.796, 19.806], [-11.738, 16.945, 19.806], [-10.649, 12.324, 19.806], [-14.461, 16.175, 19.806], [-9.015, 17.716, 19.806], [-17.184, 15.405, 19.806], [-6.372, 12.664, 22.114], [-9.095, 11.894, 22.114], [-3.649, 13.435, 22.114], [-12.907, 15.745, 22.114], [-11.818, 11.124, 22.114], [-15.63, 14.975, 22.114], [-10.184, 16.516, 22.114], [-18.353, 14.205, 22.114], [-17.536, 16.901, 22.114], [-7.189, 9.969, 22.114], [-14.814, 17.671, 22.114], [-11.001, 13.82, 22.114], [-5.555, 15.36, 22.114], [-13.724, 13.05, 22.114], [-8.278, 14.59, 22.114], [-12.09, 18.441, 22.114]]}, "structure_relaxed_by_DFT": {"cell_angstrom": [[4.357, 6.162, 0.0], [-13.071, 6.162, 0.0], [0.0, 0.0, 27.614]], "elements": ["F", "F", "F", "F", "Ba", "Ba", "Ba", "Ba", "F", "F", "F", "F", "F", "F", "F", "F", "Ba", "Ba", "Ba", "Ba", "F", "F", "F", "F", "F", "F", "F", "F", "Ba", "Ba", "Ba", "Ba", "F", "F", "F", "F", "F", "F", "F", "F", "Ba", "Ba", "Ba", "Ba", "F", "F", "F", "F", "Ti", "Ti", "Ti", "Ti", "Ti", "Ti", "Ti", "Ti", "Al", "Al", "Al", "Al", "Al", "Al", "Al", "Al", "Ti", "Ti", "Ti", "Ti", "Ti", "Ti", "Ti", "Ti", "Al", "Al", "Al", "Al", "Al", "Al", "Al", "Al", "Ti", "Ti", "Ti", "Ti", "Ti", "Ti", "Ti", "Ti", "Al", "Al", "Al", "Al", "Al", "Al", "Al", "Al", "Ti", "Ti", "Ti", "Ti", "Ti", "Ti", "Ti", "Ti", "Al", "Al", "Al", "Al", "Al", "Al", "Al", "Al"], "positions_angstrom": [[-6.535, 7.587, 5.513], [-2.178, 7.587, 5.513], [-10.891, 7.587, 5.513], [-2.178, 1.425, 5.513], [-8.714, 6.162, 5.547], [-4.357, 6.162, 5.547], [4.356, 6.162, 5.547], [-0.001, 6.162, 5.547], [-6.533, 10.894, 5.5], [-6.533, 4.732, 5.5], [2.181, 4.732, 5.5], [-2.176, 4.732, 5.5], [-8.714, 10.783, 7.596], [-8.714, 4.621, 7.596], [0.0, 4.621, 7.596], [-4.357, 4.621, 7.596], [-6.535, 9.242, 7.596], [-6.535, 3.081, 7.596], [2.178, 3.081, 7.596], [-2.178, 3.081, 7.596], [-8.714, 7.702, 7.596], [-4.357, 7.702, 7.596], [0.0, 1.54, 7.596], [0.0, 7.702, 7.596], [-6.659, 7.713, 9.838], [-2.237, 7.569, 9.739], [-10.655, 7.612, 9.842], [-2.272, 1.382, 9.666], [-8.642, 6.007, 9.784], [-4.418, 6.268, 9.783], [-0.007, 0.206, 9.759], [-0.002, 5.952, 9.852], [-6.698, 10.964, 9.685], [-6.336, 4.611, 9.919], [2.387, 4.633, 9.8], [-2.379, 4.642, 9.924], [-9.077, 11.472, 12.447], [-8.783, 3.513, 10.668], [1.018, 5.141, 12.647], [-4.391, 3.991, 12.788], [-6.698, 9.524, 11.778], [-2.263, 9.024, 11.933], [2.291, 3.055, 11.835], [-2.241, 2.865, 11.8], [-8.417, 7.598, 12.466], [-5.171, 7.78, 12.744], [0.049, 2.884, 10.587], [-0.074, 7.851, 11.443], [-6.52, 12.668, 15.071], [-9.189, 11.842, 14.424], [-3.876, 13.521, 14.459], [-13.0, 15.908, 14.737], [-11.948, 11.258, 14.59], [-15.723, 15.053, 15.252], [-10.236, 16.58, 15.16], [-18.444, 14.134, 14.709], [-17.653, 16.897, 14.898], [-7.278, 9.943, 15.065], [-15.049, 17.699, 15.028], [-11.071, 13.91, 15.01], [-5.723, 15.371, 15.094], [-13.807, 13.182, 14.962], [-8.373, 14.596, 14.887], [-12.06, 18.538, 14.986], [-18.756, 15.798, 17.283], [-4.067, 14.956, 17.3], [-16.023, 16.514, 17.393], [-12.198, 12.676, 17.287], [-6.77, 14.182, 17.353], [-10.566, 18.13, 17.32], [-9.482, 13.478, 17.234], [-13.321, 17.333, 17.242], [-4.831, 12.296, 17.187], [-7.638, 11.507, 17.242], [-15.226, 19.253, 17.193], [-11.413, 15.391, 17.279], [-10.293, 10.774, 17.19], [-14.047, 14.645, 17.288], [-8.617, 16.171, 17.243], [-16.911, 13.836, 17.286], [-6.004, 11.188, 19.591], [-8.727, 10.418, 19.591], [-16.352, 18.12, 19.591], [-12.54, 14.269, 19.591], [-7.094, 15.81, 19.591], [-15.262, 13.499, 19.591], [-9.816, 15.039, 19.591], [-13.629, 18.89, 19.591], [-5.187, 13.884, 19.591], [-7.91, 13.114, 19.591], [-15.535, 20.816, 19.591], [-11.722, 16.965, 19.591], [-10.633, 12.344, 19.591], [-14.446, 16.195, 19.591], [-9.0, 17.735, 19.591], [-17.169, 15.424, 19.591], [-6.357, 12.684, 21.899], [-9.08, 11.914, 21.899], [-3.634, 13.454, 21.899], [-12.892, 15.765, 21.899], [-11.803, 11.144, 21.899], [-15.615, 14.994, 21.899], [-10.169, 16.535, 21.899], [-18.338, 14.224, 21.899], [-17.521, 16.92, 21.899], [-7.174, 9.988, 21.899], [-14.798, 17.69, 21.899], [-10.986, 13.839, 21.899], [-5.54, 15.38, 21.899], [-13.709, 13.069, 21.899], [-8.263, 14.609, 21.899], [-12.075, 18.46, 21.899]]}, "notes_on_the_results": {"warnings": ["The ceramic's top, from which the height is taken, is at its highest F, and 0.88 Å above the bare face's. Of the atoms in its outer 1 Å, 5 of 8 F have risen by 0.54 to 0.88 Å and 3 of 8 F have sunk by 0.46 to 1.32 Å. The rest have kept their heights within 0.1 Å."]}, "run_times": ["search of a film's placings with PET-MAD (112 atoms): 140 s on 16 vCPUs (AMD EPYC).", "r²SCAN+rVV10 relaxation of a slab, 6 runs (48 to 112 atoms): 36 to 819 s each on 16 vCPUs (AMD EPYC, Intel Xeon).", "r²SCAN+rVV10 levels of a slab (112 atoms): 101 s on 16 vCPUs (Intel Xeon)."]}